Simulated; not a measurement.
{"series": "Hf0.5Zr0.5O2 with n Pb on cation sites and n anion vacancies, in a cell of 32 formula units, stress-free", "what_changes": "the number n", "about": "These values are gathered from the members' own records, and the series may have further members that aren't given here. A pair of members is compared in the methods that have both. The methods disagree on it if two put it in opposite orders, each by more than any stated margin, and it's otherwise too close to tell if one is within that margin. Signs are counted likewise. A percentage is null where the mean size is within the margin. Agreement between methods doesn't show that they're right.", "quantities": [{"quantity": "the monoclinic (P2₁/c) phase's energy over the polar phase's, in meV per formula unit", "methods_and_checks": ["DFT, from structures that the learned potential PET-MAD proposed. Each semilocal functional has its own relaxations, and any other method is a single point on those of r²SCAN+rVV10. The nearest checks against measurements follow, for r²SCAN+rVV10. The tetragonal phase's energy over the monoclinic's at 0 K, against the heats of that change in hot HfO2 and ZrO2: 28% too high on 2 values (mark 30%); the change is 98% off. This missed our marks. Whether the dopants with which one lab found a high remanent polarisation (Y, La, Sr, Ba, Nd, Sm and Er) favour polar over monoclinic HfO2, at 6.25%, more than those with a low one (Al, Ga, In, Mg, Co and Ni): 42 of 42 pairs go the right way. This met our marks. The order within either group wasn't tested. Which way HfO2's phases move with more Y, Sr, Ba, Mg or Ce, against experiment: 5 of 6 go the right way. This met our marks. The wrong one is Mg's."], "members": [{"member": "n = 0 (Hf16Zr16O64)", "r²SCAN+rVV10": -38.9, "r²SCAN": -55.7, "PBEsol": -56.4, "LDA": -44.2, "HSE06": -65.6}, {"member": "n = 1 (Zr16Hf15PbO63)", "r²SCAN+rVV10": -24.0, "r²SCAN": -39.1, "PBEsol": -40.6, "LDA": -29.2, "HSE06": -47.8}, {"member": "n = 2 (Hf15Zr15Pb2O62)", "r²SCAN": -27.8, "PBEsol": -30.2, "LDA": -19.9, "HSE06": -35.6}, {"member": "n = 3 (Zr15Hf14Pb3O61)", "r²SCAN": -13.6, "PBEsol": -14.8, "LDA": -2.2, "HSE06": -26.4}]}, {"quantity": "the tetragonal (P4₂/nmc) phase's energy over the polar phase's, in meV per formula unit", "methods_and_checks": ["DFT, from structures that the learned potential PET-MAD proposed. Each semilocal functional has its own relaxations, and any other method is a single point on those of r²SCAN+rVV10. The nearest checks against measurements follow, for r²SCAN+rVV10. The tetragonal phase's energy over the monoclinic's at 0 K, against the heats of that change in hot HfO2 and ZrO2: 28% too high on 2 values (mark 30%); the change is 98% off. This missed our marks. Whether the dopants with which one lab found a high remanent polarisation (Y, La, Sr, Ba, Nd, Sm and Er) favour polar over monoclinic HfO2, at 6.25%, more than those with a low one (Al, Ga, In, Mg, Co and Ni): 42 of 42 pairs go the right way. This met our marks. The order within either group wasn't tested. Which way HfO2's phases move with more Y, Sr, Ba, Mg or Ce, against experiment: 5 of 6 go the right way. This met our marks. The wrong one is Mg's."], "members": [{"member": "n = 0 (Hf16Zr16O64)", "r²SCAN+rVV10": 53.9, "r²SCAN": 56.4, "PBEsol": 50.5, "LDA": 39.2, "HSE06": 54.2}, {"member": "n = 1 (Zr16Hf15PbO63)", "note": "Its own record lists a doubt. Of the Hf and Zr that could have eight bonds in the tetragonal cell, fewer keep them in r²SCAN (48%) and PBEsol (59%) than in r²SCAN+rVV10 (85%). So that cell has distorted there, and part of the difference between the functionals is one of structure.", "r²SCAN+rVV10": 47.4, "PBEsol": 42.5, "LDA": 34.3, "HSE06": 46.6}, {"member": "n = 2 (Hf15Zr15Pb2O62)", "note": "Its own record lists a doubt. The cell that is listed as tetragonal is so only on average. It has distorted with the cell's own period, and only 36% of the Hf and Zr that could have eight bonds keep them. An undistorted tetragonal phase would lie higher.", "r²SCAN": 10.6, "PBEsol": 5.7, "LDA": 1.0, "HSE06": 5.7}, {"member": "n = 3 (Zr15Hf14Pb3O61)", "note": "Its own record lists a doubt. The cell that is listed as tetragonal is so only on average. It has distorted with the cell's own period, and only 39% of the Hf and Zr that could have eight bonds keep them. An undistorted tetragonal phase would lie higher.", "PBEsol": -20.4, "LDA": -26.2, "HSE06": -20.7}]}, {"quantity": "the polar phase's gap, in eV", "methods_and_checks": ["DFT, from structures that the learned potential PET-MAD proposed. Each semilocal functional has its own relaxations, and any other method is a single point on those of r²SCAN+rVV10. The gap counts a defect's level. The nearest checks against measurements follow. The HSE06 gap, against a film of Hf0.5Zr0.5O2: 6% too high on 1 value (mark 10%). This met our marks."], "members": [{"member": "n = 0 (Hf16Zr16O64)", "r²SCAN+rVV10": 4.58, "r²SCAN": 4.58, "PBEsol": 4.03, "LDA": 4.05, "HSE06": 5.72}, {"member": "n = 1 (Zr16Hf15PbO63)", "r²SCAN+rVV10": 3.5, "r²SCAN": 3.53, "PBEsol": 3.05, "LDA": 3.03, "HSE06": 4.26}, {"member": "n = 2 (Hf15Zr15Pb2O62)", "r²SCAN+rVV10": 3.27, "r²SCAN": 3.3, "PBEsol": 2.82, "LDA": 2.8, "HSE06": 4.01}, {"member": "n = 3 (Zr15Hf14Pb3O61)", "r²SCAN+rVV10": 3.27, "r²SCAN": 3.32, "PBEsol": 2.82, "LDA": 2.78, "HSE06": 4.03}], "agreement": {"margin": 0.03, "all methods": {"on_each_member's_sign": {"agree": 4, "disagree": 0}, "on_each_pair's_order": {"agree": 5, "disagree": 0, "too_close_to_tell": 1}}, "r²SCAN against r²SCAN+rVV10": {"on_each_member's_sign": {"agree": 4, "disagree": 0}, "on_each_pair's_order": {"agree": 5, "disagree": 0, "too_close_to_tell": 1}, "mean_difference": 0.0275, "mean_absolute_difference_as_percent_of_the_mean_size": 0.8, "mean_absolute_difference_in_changes_between_members_as_percent_of_their_mean_size": 3.6}, "PBEsol against r²SCAN+rVV10": {"on_each_member's_sign": {"agree": 4, "disagree": 0}, "on_each_pair's_order": {"agree": 5, "disagree": 0, "too_close_to_tell": 1}, "mean_difference": -0.475, "mean_absolute_difference_as_percent_of_the_mean_size": 13.0, "mean_absolute_difference_in_changes_between_members_as_percent_of_their_mean_size": 7.2}, "LDA against r²SCAN+rVV10": {"on_each_member's_sign": {"agree": 4, "disagree": 0}, "on_each_pair's_order": {"agree": 5, "disagree": 0, "too_close_to_tell": 1}, "mean_difference": -0.49, "mean_absolute_difference_as_percent_of_the_mean_size": 13.4, "mean_absolute_difference_in_changes_between_members_as_percent_of_their_mean_size": 4.8}, "HSE06 against r²SCAN+rVV10": {"on_each_member's_sign": {"agree": 4, "disagree": 0}, "on_each_pair's_order": {"agree": 5, "disagree": 0, "too_close_to_tell": 1}, "mean_difference": 0.85, "mean_absolute_difference_as_percent_of_the_mean_size": 23.3, "mean_absolute_difference_in_changes_between_members_as_percent_of_their_mean_size": 28.8}}}, {"quantity": "the barrier to uniform reversal by the tetragonal structure, in meV per formula unit", "methods_and_checks": ["DFT, from structures that the learned potential PET-MAD proposed. Each semilocal functional has its own relaxations, and any other method is a single point on those of r²SCAN+rVV10. A barrier is its top over the starting state, so it leaves out the larger climb from any lower structure on the way. Barriers have no measured values. The nearest checks against measurements follow, for r²SCAN+rVV10. The steepest slope of a uniform reversal's energy against its polarisation, on the route where it's least, against the coercive fields along c of (111) HfO2 films with Ce, Y or Zr: 7.7 times as large on 5 values (mark 50%). This missed our marks. Films switch by nuclei and moving walls."], "members": [{"member": "n = 0 (Hf16Zr16O64)", "r²SCAN+rVV10": 62.2, "r²SCAN": 61.1, "PBEsol": 59.2, "LDA": 56.9, "HSE06": 59.4}, {"member": "n = 1 (Zr16Hf15PbO63)", "r²SCAN+rVV10": 62.9, "r²SCAN": 64.1, "PBEsol": 62.2, "LDA": 57.1, "HSE06": 58.5}, {"member": "n = 2 (Hf15Zr15Pb2O62)", "note": "No value, as the reversed state relaxed to a structure nearer to the tetragonal phase."}, {"member": "n = 3 (Zr15Hf14Pb3O61)", "note": "No value, as the reversed state relaxed to a structure nearer to the tetragonal phase."}], "agreement": {"margin": 2.0, "all methods": {"on_each_member's_sign": {"agree": 2, "disagree": 0}, "on_each_pair's_order": {"agree": 0, "disagree": 0, "too_close_to_tell": 1}}, "r²SCAN against r²SCAN+rVV10": {"on_each_member's_sign": {"agree": 2, "disagree": 0}, "on_each_pair's_order": {"agree": 0, "disagree": 0, "too_close_to_tell": 1}, "mean_difference": 0.05, "mean_absolute_difference_as_percent_of_the_mean_size": 1.8, "mean_absolute_difference_in_changes_between_members_as_percent_of_their_mean_size": null}, "PBEsol against r²SCAN+rVV10": {"on_each_member's_sign": {"agree": 2, "disagree": 0}, "on_each_pair's_order": {"agree": 0, "disagree": 0, "too_close_to_tell": 1}, "mean_difference": -1.85, "mean_absolute_difference_as_percent_of_the_mean_size": 3.0, "mean_absolute_difference_in_changes_between_members_as_percent_of_their_mean_size": null}, "LDA against r²SCAN+rVV10": {"on_each_member's_sign": {"agree": 2, "disagree": 0}, "on_each_pair's_order": {"agree": 0, "disagree": 0, "too_close_to_tell": 1}, "mean_difference": -5.55, "mean_absolute_difference_as_percent_of_the_mean_size": 8.9, "mean_absolute_difference_in_changes_between_members_as_percent_of_their_mean_size": null}, "HSE06 against r²SCAN+rVV10": {"on_each_member's_sign": {"agree": 2, "disagree": 0}, "on_each_pair's_order": {"agree": 0, "disagree": 0, "too_close_to_tell": 1}, "mean_difference": -3.6, "mean_absolute_difference_as_percent_of_the_mean_size": 5.8, "mean_absolute_difference_in_changes_between_members_as_percent_of_their_mean_size": null}}}, {"quantity": "the barrier to uniform reversal across the cation planes, in meV per formula unit", "methods_and_checks": ["DFT, from structures that the learned potential PET-MAD proposed. Each semilocal functional has its own relaxations, and any other method is a single point on those of r²SCAN+rVV10. A barrier is its top over the starting state, so it leaves out the larger climb from any lower structure on the way. Barriers have no measured values. The nearest checks against measurements follow, for r²SCAN+rVV10. The steepest slope of a uniform reversal's energy against its polarisation, on the route where it's least, against the coercive fields along c of (111) HfO2 films with Ce, Y or Zr: 7.7 times as large on 5 values (mark 50%). This missed our marks. Films switch by nuclei and moving walls."], "members": [{"member": "n = 0 (Hf16Zr16O64)", "r²SCAN+rVV10": 148.2, "r²SCAN": 161.8, "PBEsol": 152.4, "LDA": 148.3, "HSE06": 181.5}, {"member": "n = 1 (Zr16Hf15PbO63)", "r²SCAN+rVV10": 140.9, "r²SCAN": 153.9, "PBEsol": 144.6, "LDA": 140.8, "HSE06": 172.5}, {"member": "n = 2 (Hf15Zr15Pb2O62)", "r²SCAN+rVV10": 130.4, "r²SCAN": 141.7, "PBEsol": 131.7, "LDA": 127.1, "HSE06": 157.8}, {"member": "n = 3 (Zr15Hf14Pb3O61)", "r²SCAN+rVV10": 116.5, "r²SCAN": 127.8, "PBEsol": 116.2, "LDA": 113.4, "HSE06": 141.5}], "agreement": {"margin": 2.0, "all methods": {"on_each_member's_sign": {"agree": 4, "disagree": 0}, "on_each_pair's_order": {"agree": 6, "disagree": 0}}, "r²SCAN against r²SCAN+rVV10": {"on_each_member's_sign": {"agree": 4, "disagree": 0}, "on_each_pair's_order": {"agree": 6, "disagree": 0}, "mean_difference": 12.3, "mean_absolute_difference_as_percent_of_the_mean_size": 9.2, "mean_absolute_difference_in_changes_between_members_as_percent_of_their_mean_size": 8.1}, "PBEsol against r²SCAN+rVV10": {"on_each_member's_sign": {"agree": 4, "disagree": 0}, "on_each_pair's_order": {"agree": 6, "disagree": 0}, "mean_difference": 2.22, "mean_absolute_difference_as_percent_of_the_mean_size": 1.8, "mean_absolute_difference_in_changes_between_members_as_percent_of_their_mean_size": 15.1}, "LDA against r²SCAN+rVV10": {"on_each_member's_sign": {"agree": 4, "disagree": 0}, "on_each_pair's_order": {"agree": 6, "disagree": 0}, "mean_difference": -1.6, "mean_absolute_difference_as_percent_of_the_mean_size": 1.2, "mean_absolute_difference_in_changes_between_members_as_percent_of_their_mean_size": 12.5}, "HSE06 against r²SCAN+rVV10": {"on_each_member's_sign": {"agree": 4, "disagree": 0}, "on_each_pair's_order": {"agree": 6, "disagree": 0}, "mean_difference": 29.3, "mean_absolute_difference_as_percent_of_the_mean_size": 21.9, "mean_absolute_difference_in_changes_between_members_as_percent_of_their_mean_size": 27.6}}}, {"quantity": "the barrier on the lowest free path found, in meV per formula unit", "methods_and_checks": ["DFT, from structures that the learned potential PET-MAD proposed. Each semilocal functional has its own relaxations, and any other method is a single point on those of r²SCAN+rVV10. A barrier is its top over the starting state, so it leaves out the larger climb from any lower structure on the way. On a free path the rows of atoms needn't reverse in step, so its barrier depends on the cell's size. The main method is r²SCAN+rVV10. The other methods have only the saddle that is highest in the main one. Barriers have no measured values. The nearest checks against measurements follow, for r²SCAN+rVV10. The steepest slope of a uniform reversal's energy against its polarisation, on the route where it's least, against the coercive fields along c of (111) HfO2 films with Ce, Y or Zr: 7.7 times as large on 5 values (mark 50%). This missed our marks. Films switch by nuclei and moving walls."], "members": [{"member": "n = 0 (Hf16Zr16O64)", "r²SCAN+rVV10": 56.8, "r²SCAN": 61.4, "PBEsol": 56.3, "LDA": 55.9}, {"member": "n = 1 (Zr16Hf15PbO63)", "note": "Its own record lists a doubt. The free path's top lies at 2.57 eV a cell in PET-MAD and 1.53 in r²SCAN+rVV10, where an atom has moved 0.59 Å from the path. So the search is a poor guide here, and it wasn't tested that this saddle still joins the two states.", "r²SCAN+rVV10": 48.0, "r²SCAN": 47.3, "PBEsol": 44.3, "LDA": 40.0, "HSE06": 45.1}, {"member": "n = 2 (Hf15Zr15Pb2O62)", "note": "Not every route had a reversed state to search towards.", "r²SCAN+rVV10": 29.2, "r²SCAN": 34.8, "PBEsol": 30.0, "LDA": 27.5, "HSE06": 41.2}, {"member": "n = 3 (Zr15Hf14Pb3O61)", "note": "Not every route had a reversed state to search towards.", "r²SCAN+rVV10": 41.3, "r²SCAN": 46.2, "PBEsol": 41.0, "LDA": 38.8, "HSE06": 52.2}]}, {"quantity": "the polarisation that reverses by the tetragonal structure, in μC/cm²", "methods_and_checks": ["DFT, from structures that the learned potential PET-MAD proposed. Each semilocal functional has its own relaxations, and any other method is a single point on those of r²SCAN+rVV10. The nearest checks against measurements follow, for r²SCAN+rVV10. The polarisation by the tetragonal route, against spontaneous ones inferred from Y-doped HfO2 films: 12% off on 3 values (mark 20%). This met our marks. That polarisation, against √3 times the remanent one of (111) HfO2 films with Ce, Y or Zr: 2.1 times as large on 5 values (mark 20%); the changes are 46% off; 2 of 2 go the right way. This missed our marks. A remanent value counts only the part of a film that is polar and switches."], "members": [{"member": "n = 0 (Hf16Zr16O64)", "r²SCAN+rVV10": 53.8, "r²SCAN": 52.0, "PBEsol": 54.5, "LDA": 56.7}, {"member": "n = 1 (Zr16Hf15PbO63)", "r²SCAN+rVV10": 48.4, "r²SCAN": 46.5, "PBEsol": 49.1, "LDA": 51.2}, {"member": "n = 2 (Hf15Zr15Pb2O62)", "note": "No value, as the reversed state relaxed to a structure nearer to the tetragonal phase."}, {"member": "n = 3 (Zr15Hf14Pb3O61)", "note": "No value, as the reversed state relaxed to a structure nearer to the tetragonal phase."}], "agreement": {"margin": 0.3, "all methods": {"on_each_member's_sign": {"agree": 2, "disagree": 0}, "on_each_pair's_order": {"agree": 1, "disagree": 0}}, "r²SCAN against r²SCAN+rVV10": {"on_each_member's_sign": {"agree": 2, "disagree": 0}, "on_each_pair's_order": {"agree": 1, "disagree": 0}, "mean_difference": -1.85, "mean_absolute_difference_as_percent_of_the_mean_size": 3.6, "mean_absolute_difference_in_changes_between_members_as_percent_of_their_mean_size": 1.9}, "PBEsol against r²SCAN+rVV10": {"on_each_member's_sign": {"agree": 2, "disagree": 0}, "on_each_pair's_order": {"agree": 1, "disagree": 0}, "mean_difference": 0.7, "mean_absolute_difference_as_percent_of_the_mean_size": 1.4, "mean_absolute_difference_in_changes_between_members_as_percent_of_their_mean_size": 0.0}, "LDA against r²SCAN+rVV10": {"on_each_member's_sign": {"agree": 2, "disagree": 0}, "on_each_pair's_order": {"agree": 1, "disagree": 0}, "mean_difference": 2.85, "mean_absolute_difference_as_percent_of_the_mean_size": 5.6, "mean_absolute_difference_in_changes_between_members_as_percent_of_their_mean_size": 1.9}}}, {"quantity": "the polarisation that reverses across the cation planes, in μC/cm²", "methods_and_checks": ["DFT, from structures that the learned potential PET-MAD proposed. Each semilocal functional has its own relaxations, and any other method is a single point on those of r²SCAN+rVV10. The nearest checks against measurements follow, for r²SCAN+rVV10. The polarisation by the tetragonal route, against spontaneous ones inferred from Y-doped HfO2 films: 12% off on 3 values (mark 20%). This met our marks. That polarisation, against √3 times the remanent one of (111) HfO2 films with Ce, Y or Zr: 2.1 times as large on 5 values (mark 20%); the changes are 46% off; 2 of 2 go the right way. This missed our marks. A remanent value counts only the part of a film that is polar and switches."], "members": [{"member": "n = 0 (Hf16Zr16O64)", "r²SCAN+rVV10": 67.3, "r²SCAN": 68.5, "PBEsol": 67.0, "LDA": 66.7}, {"member": "n = 1 (Zr16Hf15PbO63)", "r²SCAN+rVV10": 65.4, "r²SCAN": 66.8, "PBEsol": 65.3, "LDA": 65.1}, {"member": "n = 2 (Hf15Zr15Pb2O62)", "r²SCAN+rVV10": 63.5, "r²SCAN": 65.0, "PBEsol": 63.4, "LDA": 63.1}, {"member": "n = 3 (Zr15Hf14Pb3O61)", "r²SCAN+rVV10": 61.8, "r²SCAN": 63.8, "PBEsol": 62.1, "LDA": 61.4}], "agreement": {"margin": 0.3, "all methods": {"on_each_member's_sign": {"agree": 4, "disagree": 0}, "on_each_pair's_order": {"agree": 6, "disagree": 0}}, "r²SCAN against r²SCAN+rVV10": {"on_each_member's_sign": {"agree": 4, "disagree": 0}, "on_each_pair's_order": {"agree": 6, "disagree": 0}, "mean_difference": 1.52, "mean_absolute_difference_as_percent_of_the_mean_size": 2.4, "mean_absolute_difference_in_changes_between_members_as_percent_of_their_mean_size": 13.6}, "PBEsol against r²SCAN+rVV10": {"on_each_member's_sign": {"agree": 4, "disagree": 0}, "on_each_pair's_order": {"agree": 6, "disagree": 0}, "mean_difference": -0.05, "mean_absolute_difference_as_percent_of_the_mean_size": 0.3, "mean_absolute_difference_in_changes_between_members_as_percent_of_their_mean_size": 9.8}, "LDA against r²SCAN+rVV10": {"on_each_member's_sign": {"agree": 4, "disagree": 0}, "on_each_pair's_order": {"agree": 6, "disagree": 0}, "mean_difference": -0.425, "mean_absolute_difference_as_percent_of_the_mean_size": 0.7, "mean_absolute_difference_in_changes_between_members_as_percent_of_their_mean_size": 4.9}}}]}